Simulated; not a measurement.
{"formula": "Au2Al", "space_group": "Pnma", "property": "electric field gradients and quadrupole couplings", "method": {"name": "r²SCAN", "program": "dft", "known_error": "These runs use's own PAW data, which differ from the ground state's."}, "notes": ["The gradients are for atoms at rest. Vzz is the tensor's principal value of largest size. A coupling is the size of eQVzz/h, for the isotope's tabulated quadrupole moment Q (Stone, IAEA, INDC(NDS)-0833, 2021). A site's number counts its element's sites in the structure's order.", "Spin–orbit coupling is left out, which can move the gradients at and beside Au. In our tests it moved some heavy elements' by next to nothing, and Bi's in Bi₂Se₃ by over half."], "caution": "Some of these results are doubtful; see the notes after them.", "structure": {"cell": {"a": 6.791, "b": 3.256, "c": 8.944}, "sites": [["Au", "4c", 0.085, 0.25, 0.1154], ["Au", "4c", 0.149, 0.25, 0.4235], ["Al", "4c", 0.1335, 0.25, 0.7225]], "relaxed_in": "r²SCAN", "starting_structure": "a calculated one from the Materials Project"}, "values": {"sites": {"Au1": {"Vzz_1e21_V_per_m2": -14.3, "asymmetry": 0.23, "Vzz_axis": "towards a neighbouring Au", "isotope": "197Au", "quadrupole_coupling_size_MHz": 190, "highest_NQR_line_MHz": 95.6}, "Au2": {"Vzz_1e21_V_per_m2": -13.3, "asymmetry": 1.0, "isotope": "197Au", "quadrupole_coupling_size_MHz": 176, "highest_NQR_line_MHz": 102}, "Al": {"Vzz_1e21_V_per_m2": -1.31, "asymmetry": 0.28, "isotope": "27Al", "quadrupole_coupling_size_MHz": 4.65, "highest_NQR_line_MHz": 1.37}}}, "ground_state": {"method": "r²SCAN", "program": "dft", "energy_above_hull_meV_per_atom": null, "magnetic_order": "none"}, "notes_on_the_results": {"notes": ["By Löwdin's projections in the DFT code, Au1's d orbitals hold 9.64 electrons, and dxy + dx²−y² − (dxz + dyz)/2 − dz² is −0.01, with z along the axis of Vzz; Au2's d orbitals hold 9.66 electrons, and dxy + dx²−y² − (dxz + dyz)/2 − dz² is +0.04, with z along the axis of Vzz. These counts move charge from anions to cations, so they compare only between sites with like neighbours, and to about 0.03 electron. A positive imbalance makes Vzz more positive, but uneven p orbitals, which aren't counted, often outweigh it.", "The gradient at Au1 and Au2 is less sure than the known error says. Those of linear gold(I) were 11 to 38% too small, and those of square-planar gold(III) up to 1.9 mm/s off, most of all where the measured one is near zero.", "At Al, a coarser mesh of k-points may change the gradient by up to a quarter, or by 0.04 × 10²¹ V/m² where it is small.", "Where the asymmetry is near 1, Vzz's sign and axis say little.", "The remaining notes are on the crystal's structure and ground state.", "We don't give the energy above the hull, which is in doubt."]}, "run_times": {"this_property": ["r²SCAN single point with electric field gradients (12 atoms, 960 k-points): 1.8 min on 4 vCPUs (Intel Xeon).", "r²SCAN single point with electric field gradients on a coarser k-mesh as a check (12 atoms, 440 k-points): 45 s on 4 vCPUs (Intel Xeon).", "r²SCAN single point (12 atoms, 440 k-points): 56 s on 4 vCPUs (Intel Xeon).", "Together these used 14 vCPU-minutes."]}}